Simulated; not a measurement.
{"formula": "Ca6Pd2N", "space_group": "P2_1/c", "property": "electric field gradients and quadrupole couplings", "method": {"name": "r²SCAN", "program": "dft", "known_error": "These runs use the DFT code's usual PAW data, as the ground state did."}, "notes": ["The gradients are for atoms at rest. Vzz is the tensor's principal value of largest size. A coupling is the size of eQVzz/h, for the isotope's tabulated quadrupole moment Q (Stone, IAEA, INDC(NDS)-0833, 2021). A site's number counts its element's sites in the structure's order.", "The gradients are those of the magnetic state, whose order, uneven filling of the orbitals or slight distortion can give a site a gradient or an asymmetry that the structure's symmetry forbids. Where it makes a site's atoms differ, the largest is given. An NQR line leaves out the hyperfine field of that order, which would split it."], "caution": "Some of these results are doubtful; see the notes after them.", "structure": {"cell": {"a": 6.696, "b": 7.488, "c": 11.529, "beta": 124.56}, "sites": [["Ca", "4e", 0.126, 0.0341, 0.2386], ["Ca", "4e", 0.2089, 0.71, 0.0565], ["Ca", "4e", 0.3573, 0.1568, 0.0568], ["Pd", "4e", 0.2844, 0.0998, 0.7491], ["N", "2a", 0, 0, 0]], "relaxed_in": "r²SCAN", "starting_structure": "a calculated one from the Alexandria database"}, "values": {"sites": {"Ca1": {"Vzz_1e21_V_per_m2": -3.63, "asymmetry": 0.76, "isotope": "43Ca", "quadrupole_coupling_size_MHz": 3.58, "highest_NQR_line_MHz": 0.721}, "Ca2": {"Vzz_1e21_V_per_m2": -4.18, "asymmetry": 0.7, "isotope": "43Ca", "quadrupole_coupling_size_MHz": 4.12, "highest_NQR_line_MHz": 0.837}, "Ca3": {"Vzz_1e21_V_per_m2": -3.74, "asymmetry": 0.49, "isotope": "43Ca", "quadrupole_coupling_size_MHz": 3.69, "highest_NQR_line_MHz": 0.77}, "Pd": {"Vzz_1e21_V_per_m2": null}, "N": {"Vzz_1e21_V_per_m2": 0.83, "asymmetry": 0.33, "Vzz_axis": "towards a neighbouring Ca", "isotope": "14N", "quadrupole_coupling_size_MHz": 0.412, "highest_NQR_line_MHz": 0.344}}}, "ground_state": {"method": "r²SCAN", "program": "dft", "energy_above_hull_meV_per_atom": 22, "magnetic_order": "ferromagnetic", "kind_of_order_is_decided_in_this_method": false}, "notes_on_the_results": {"notes": ["In 10²¹ V/m², Vzz comes out as +5.22 (asymmetry 0.40) at Pd. That isn't given as a value, since it's what is left of large parts that cancel, on which our codes have disagreed.", "At Ca1, Ca2 and Ca3, a coarser mesh of k-points may change the gradient by up to a quarter, or by 0.04 × 10²¹ V/m² where it is small.", "The remaining notes are on the crystal's structure and ground state.", "The magnetic order is undecided, since no order with opposed spins was tried. DFT often gives a metal weak moments that the real one lacks, so this one's may not be real."]}, "run_times": {"this_property": ["r²SCAN single point with electric field gradients (18 atoms, 420 k-points, spin-polarised): 11 min on 16 vCPUs (Intel Xeon).", "r²SCAN single point with electric field gradients on a coarser k-mesh as a check (18 atoms, 200 k-points, spin-polarised): 3.0 min on 16 vCPUs (Intel Xeon).", "Together these used 3.8 vCPU-hours."]}}